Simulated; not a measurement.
{"material": "amorphous SiO₂/largely crystalline HfO₂ with an oxide layer of 75% Li and 25% V", "family": "dipole layers between amorphous silica and largely crystalline hafnia", "design": {"dopant": "V", "codopant": "Li", "share": 75}, "added_cations_1e14_per_cm2": {"Li": 5.44, "V": 1.81}, "method": "Learned potentials made this structure. NEP89 quenched the two films, and PET-MAD relaxed them, and then, with every mass set to 25 u, melted the middle of the stack at 5000 K, held it at 3200 K for 4.5 ps, cooled it to 1400 K in 9 ps and then to 100 K, and relaxed it. r²SCAN at 500 eV (PAW, Γ point, dipole correction) then relaxed it for up to 12 steps, towards 0.12 eV/Å. Atoms tagged 0 stayed where the potentials put them, and those tagged 2 moved as one body. The undoped stacks' and crystalline oxides' values were calculated beforehand in the DFT code, with the same PAW files. A threshold shift is the vacuum step of a blank, which is the same stack with a layer of HfO₂, less this stack's.", "check_against_measurements": "This method missed its check: for six elements, differences between mean shifts were 0.32 V off, where 0.25 was allowed and predicting no change gives 0.44. That supports a large change's direction, and not its size. The other quantities are unchecked. No measured shift was compared for Li. No measured shift was compared for V.", "limits": "There is no silicon channel, gate metal or fixed charge, and the layer was put at the interface by hand. The potentials have no explicit long-range electrostatics. PET-MAD's energies favour large dipoles more than r²SCAN's do, so it probably exaggerates differences between layers. The slab's free faces can set its gap. The melt's height is fixed by an assumed volume for each oxide, which the added thickness mostly repeats.", "note": "This is one small glass. Its step scatters from glass to glass by 0.6 to 1.2 V, depending on the layer, so only the mean of many is a prediction. A state's shares are as the DFT code divides it among the atoms, and another division would give other shares.", "zero_of_the_shifts": "The blank only adds HfO₂ to HfO₂, which should shift nothing, yet its vacuum step lies 0.26 ± 0.05 V from that of the stack with no layer, for an unknown cause. So the zero of these shifts is unsure by about that much, and those from the blank were mostly more negative than the measured ones.", "threshold_shift_of_all_cells_V": {"mean": -0.813, "standard_error": 0.087, "cells": 126, "mean_from_the_stack_with_no_layer": -0.547}, "r2SCAN": {"vacuum_step_hafnia_less_silica_eV": 0.302, "slab_gap_eV": 1.709, "highest_filled_state_shares": {"Si": 0.0, "O": 0.96, "Hf": 0.04, "Li": 0.0, "V": 0.0}, "lowest_empty_state_shares": {"Si": 0.01, "O": 0.29, "Hf": 0.01, "Li": 0.0, "V": 0.69}, "threshold_shift_V": -2.324, "largest_force_left_eV_per_angstrom": 0.113, "dopants": {"Li": {"effective_coordination_number": 3.19, "oxygen_bond_angstrom": 2.012, "share_of_its_oxygens_on_Si": 0.5, "share_of_its_oxygens_on_Hf": 0.8}, "V": {"effective_coordination_number": 3.81, "oxygen_bond_angstrom": 1.707, "share_of_its_oxygens_on_Si": 0.25, "share_of_its_oxygens_on_Hf": 0.62}}, "Si_O_Si_bridges": 41, "oxygens_on_one_Si": 14, "O_O_bonds": 0}, "structure_from_the_learned_potentials": {"cell_angstrom": [10.5, 10.5, 28.0], "elements": "Si O O Si O O Si O O O O O O O O O O O Si Si O Si O O O O Si Si O O Si O O Si Si O Si O Si Si O O O O Si Si O O O O O O O Si Si O O O Si Si Si O O Si O O O Si O O O Si O Hf Hf O Hf O O O Hf O O Hf O O O O O O Hf Hf Hf O O O O Hf O Hf Hf O O Hf Hf O O Hf O Hf Hf O Hf O Hf O Hf O O O O O Hf O O Hf O O O Hf O O O O O O O O O O O Hf O Hf O O O O Li V V Li Li Li O O O Li O Li", "tags": "1101100101110010011011110110010001000101000001111001001000110110100010101112221221122122211212112222111212211222211211112211221211212112212211121111111111111111", "positions_angstrom": [[5.325, 9.602, 11.045], [3.194, 6.636, 9.931], [6.627, 9.704, 5.509], [10.395, 1.172, 11.197], [0.236, 6.177, 14.077], [6.718, 4.893, 7.703], [4.509, 2.993, 8.416], [5.898, 2.89, 9.254], [7.6, 8.615, 7.801], [0.979, 1.352, 12.453], [6.457, 6.424, 12.02], [6.533, 9.05, 10.165], [5.556, 5.339, 5.366], [1.045, 4.351, 6.027], [4.09, 9.853, 10.025], [8.348, 3.036, 8.366], [1.243, 9.675, 5.64], [7.471, 4.495, 10.395], [1.746, 6.622, 10.724], [0.204, 8.68, 6.417], [5.022, 8.606, 12.26], [9.904, 10.428, 15.201], [3.562, 1.914, 12.997], [0.815, 7.867, 10.269], [4.457, 6.346, 7.486], [5.789, 0.544, 11.68], [6.013, 7.588, 13.078], [7.862, 9.688, 6.586], [9.864, 2.401, 6.33], [1.003, 5.179, 10.332], [4.021, 10.445, 8.526], [7.293, 3.114, 5.918], [2.915, 6.08, 5.393], [1.041, 3.571, 9.975], [3.371, 5.82, 8.548], [4.822, 3.277, 6.837], [7.117, 3.914, 8.947], [8.951, 0.774, 11.69], [1.555, 5.878, 6.282], [7.725, 5.882, 11.189], [3.652, 4.265, 8.966], [3.831, 10.454, 5.405], [1.917, 5.953, 7.864], [3.85, 1.557, 8.615], [6.113, 4.17, 6.364], [2.134, 2.529, 12.48], [8.014, 6.892, 9.943], [9.605, 4.066, 14.64], [7.309, 8.391, 13.683], [1.891, 1.73, 6.258], [5.171, 9.845, 7.544], [2.292, 3.026, 10.926], [8.015, 0.734, 7.075], [0.844, 2.901, 6.763], [9.31, 5.474, 13.857], [9.223, 9.119, 5.908], [2.683, 10.059, 7.69], [0.941, 3.118, 8.376], [0.147, 9.161, 9.598], [7.786, 8.408, 9.4], [2.395, 0.167, 6.204], [5.218, 6.904, 14.302], [9.198, 1.197, 14.402], [8.362, 2.306, 6.896], [0.639, 0.1, 10.178], [4.749, 7.971, 5.487], [0.517, 7.113, 6.025], [4.431, 6.442, 5.871], [9.071, 9.194, 9.931], [0.293, 8.938, 8.024], [10.295, 2.711, 10.591], [5.069, 9.499, 5.945], [8.441, 9.95, 15.868], [8.062, 2.316, 18.823], [7.616, 1.713, 15.596], [3.653, 9.062, 20.815], [4.77, 7.314, 21.103], [6.135, 0.311, 22.576], [10.426, 5.407, 16.877], [3.652, 5.568, 20.815], [4.768, 0.313, 21.101], [9.006, 2.498, 16.903], [8.894, 5.568, 12.284], [7.434, 9.056, 22.204], [3.653, 2.065, 20.813], [9.787, 7.953, 16.412], [8.903, 5.56, 20.815], [6.18, 2.057, 20.617], [8.578, 0.307, 22.626], [7.36, 4.126, 18.295], [7.713, 7.99, 15.717], [2.185, 9.061, 22.208], [0.442, 1.748, 18.022], [3.329, 3.815, 22.627], [8.195, 6.11, 14.857], [4.632, 3.995, 18.76], [8.578, 3.805, 22.625], [4.768, 3.816, 21.101], [8.583, 7.309, 22.632], [7.43, 2.056, 22.202], [1.46, 7.854, 13.939], [4.008, 1.468, 16.571], [1.509, 3.592, 13.524], [2.182, 2.063, 22.203], [8.37, 4.663, 16.561], [0.886, 3.814, 22.577], [8.905, 9.056, 20.815], [2.707, 9.243, 18.886], [5.919, 8.75, 16.31], [10.022, 7.308, 21.107], [10.018, 3.808, 21.102], [0.934, 9.052, 20.624], [7.433, 5.558, 22.204], [6.952, 3.592, 15.561], [5.166, 0.008, 17.211], [3.334, 7.316, 22.634], [3.637, 3.315, 17.107], [6.843, 1.163, 17.457], [3.498, 9.215, 17.028], [1.804, 0.403, 18.591], [6.181, 9.055, 20.62], [6.141, 7.309, 22.577], [4.054, 7.583, 15.859], [4.697, 5.841, 16.729], [6.136, 3.812, 22.575], [2.182, 5.564, 22.207], [3.001, 8.861, 14.557], [0.93, 2.057, 20.619], [2.26, 6.557, 15.396], [1.421, 4.671, 15.281], [6.181, 5.559, 20.619], [9.46, 0.584, 18.901], [0.931, 5.557, 20.621], [9.877, 3.301, 19.004], [10.477, 9.322, 14.12], [3.329, 0.315, 22.626], [8.902, 2.056, 20.811], [4.514, 10.493, 19.015], [0.891, 7.308, 22.582], [0.887, 0.313, 22.577], [9.65, 7.362, 18.953], [5.779, 5.729, 18.413], [4.754, 7.312, 19.024], [10.019, 0.308, 21.102], [7.392, 6.455, 17.182], [0.515, 0.495, 16.23], [2.036, 6.971, 12.264], [3.385, 4.126, 15.353], [10.226, 2.554, 13.671], [0.083, 7.049, 17.598], [5.301, 1.586, 13.077], [8.909, 9.228, 18.872], [7.417, 1.7, 11.262], [8.644, 9.835, 12.861], [1.619, 7.683, 18.02], [5.933, 0.944, 14.551], [6.189, 2.876, 12.746], [5.26, 4.962, 15.035], [1.634, 3.263, 17.054], [2.422, 10.427, 15.889]]}, "structure_after_r2SCAN": {"cell_angstrom": [10.5, 10.5, 28.0], "elements": "Si O O Si O O Si O O O O O O O O O O O Si Si O Si O O O O Si Si O O Si O O Si Si O Si O Si Si O O O O Si Si O O O O O O O Si Si O O O Si Si Si O O Si O O O Si O O O Si O Hf Hf O Hf O O O Hf O O Hf O O O O O O Hf Hf Hf O O O O Hf O Hf Hf O O Hf Hf O O Hf O Hf Hf O Hf O Hf O Hf O O O O O Hf O O Hf O O O Hf O O O O O O O O O O O Hf O Hf O O O O Li V V Li Li Li O O O Li O Li", "tags": "1101100101110010011011110110010001000101000001111001001000110110100010101112221221122122211212112222111212211222211211112211221211212112212211121111111111111111", "positions_angstrom": [[5.256, 9.554, 11.031], [3.217, 6.638, 9.926], [6.627, 9.704, 5.509], [10.195, 1.232, 11.054], [0.148, 6.08, 13.966], [6.718, 4.893, 7.703], [4.509, 2.993, 8.416], [5.904, 2.87, 9.233], [7.6, 8.615, 7.801], [0.749, 1.283, 12.339], [6.328, 6.348, 11.995], [6.518, 9.101, 10.162], [5.556, 5.339, 5.366], [1.045, 4.351, 6.027], [4.039, 9.813, 9.996], [8.348, 3.036, 8.366], [1.243, 9.675, 5.64], [7.41, 4.447, 10.416], [1.77, 6.631, 10.728], [0.204, 8.68, 6.417], [4.891, 8.505, 12.171], [9.745, 10.382, 15.08], [3.319, 1.707, 12.986], [0.917, 7.942, 10.28], [4.457, 6.346, 7.486], [5.653, 0.487, 11.711], [5.873, 7.526, 13.041], [7.862, 9.688, 6.586], [9.864, 2.401, 6.33], [1.016, 5.204, 10.291], [4.021, 10.445, 8.526], [7.293, 3.114, 5.918], [2.915, 6.08, 5.393], [1.002, 3.593, 9.967], [3.371, 5.82, 8.548], [4.822, 3.277, 6.837], [7.117, 3.914, 8.947], [8.715, 0.867, 11.452], [1.555, 5.878, 6.282], [7.609, 5.873, 11.156], [3.652, 4.265, 8.966], [3.831, 10.454, 5.405], [1.917, 5.953, 7.864], [3.85, 1.557, 8.615], [6.113, 4.17, 6.364], [1.943, 2.415, 12.435], [7.815, 6.838, 9.864], [9.4, 3.998, 14.495], [7.15, 8.378, 13.601], [1.891, 1.73, 6.258], [5.171, 9.845, 7.544], [2.208, 2.968, 10.912], [8.015, 0.734, 7.075], [0.844, 2.901, 6.763], [9.199, 5.436, 13.755], [9.223, 9.119, 5.908], [2.683, 10.059, 7.69], [0.941, 3.118, 8.376], [0.126, 9.154, 9.596], [7.732, 8.387, 9.402], [2.395, 0.167, 6.204], [5.09, 6.84, 14.265], [8.932, 1.05, 14.205], [8.362, 2.306, 6.896], [0.469, 0.174, 10.039], [4.749, 7.971, 5.487], [0.517, 7.113, 6.025], [4.431, 6.442, 5.871], [9.07, 9.026, 9.984], [0.293, 8.938, 8.024], [10.199, 2.797, 10.531], [5.069, 9.499, 5.945], [8.353, 9.88, 15.858], [7.866, 2.283, 18.66], [7.442, 1.703, 15.476], [3.469, 9.08, 20.605], [4.586, 7.331, 20.894], [5.951, 0.328, 22.366], [10.261, 5.352, 16.751], [3.467, 5.585, 20.605], [4.584, 0.33, 20.891], [8.846, 2.47, 16.721], [8.831, 5.625, 12.18], [7.25, 9.074, 21.994], [3.469, 2.082, 20.603], [9.736, 7.864, 16.175], [8.719, 5.577, 20.606], [5.995, 2.074, 20.408], [8.394, 0.324, 22.416], [7.182, 4.093, 18.12], [7.574, 7.96, 15.615], [2.001, 9.078, 21.998], [0.285, 1.806, 17.858], [3.145, 3.832, 22.418], [8.079, 6.092, 14.728], [4.502, 3.981, 18.654], [8.394, 3.822, 22.415], [4.583, 3.833, 20.891], [8.398, 7.326, 22.422], [7.246, 2.073, 21.992], [1.335, 7.802, 13.914], [3.876, 1.557, 16.429], [1.296, 3.467, 13.454], [1.998, 2.08, 21.994], [8.226, 4.634, 16.423], [0.702, 3.831, 22.367], [8.72, 9.074, 20.605], [2.522, 9.272, 18.706], [5.772, 8.708, 16.207], [9.838, 7.326, 20.897], [9.834, 3.825, 20.892], [0.749, 9.069, 20.414], [7.249, 5.575, 21.994], [6.782, 3.559, 15.418], [4.981, 0.019, 17.013], [3.15, 7.333, 22.424], [3.561, 3.43, 16.926], [6.679, 1.137, 17.312], [3.316, 9.244, 16.842], [1.616, 0.416, 18.386], [5.997, 9.072, 20.41], [5.957, 7.326, 22.368], [3.913, 7.52, 15.836], [4.507, 5.629, 16.6], [5.952, 3.829, 22.366], [1.998, 5.581, 21.997], [2.928, 8.752, 14.441], [0.745, 2.074, 20.41], [2.097, 6.53, 15.385], [1.296, 4.623, 15.172], [5.996, 5.576, 20.409], [9.311, 0.606, 18.709], [0.746, 5.574, 20.412], [9.683, 3.328, 18.796], [10.366, 9.295, 14.014], [3.144, 0.332, 22.416], [8.718, 2.073, 20.602], [4.333, 10.514, 18.816], [0.707, 7.325, 22.373], [0.703, 0.33, 22.367], [9.471, 7.39, 18.73], [5.645, 5.704, 18.268], [4.57, 7.309, 18.765], [9.834, 0.325, 20.892], [7.235, 6.43, 17.034], [0.362, 0.591, 16.007], [2.014, 6.893, 12.277], [3.224, 4.1, 15.097], [10.068, 2.451, 13.65], [-0.04, 7.007, 17.432], [5.067, 1.474, 13.1], [8.73, 9.271, 18.656], [7.142, 1.819, 11.246], [8.464, 10.013, 12.766], [1.483, 7.661, 17.883], [5.708, 0.816, 14.555], [5.903, 2.806, 12.785], [5.083, 4.91, 14.818], [1.551, 3.322, 16.929], [2.259, 10.503, 15.72]]}, "run_times": ["melt and quench of 2 cells with the learned potential PET-MAD, 64 runs (160 atoms): 2,052 to 5,844 s each on 4 vCPUs (AMD EPYC, Intel Xeon).", "r²SCAN relaxation, 127 runs (160 atoms): 99 to 671 s each on 16 vCPUs (AMD EPYC, Intel Xeon).", "HSE06 single point, 4 runs (160 atoms): 463 to 882 s each on 16 vCPUs (AMD EPYC, Intel Xeon)."]}